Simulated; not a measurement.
{"formula": "KFeAlF6", "space_group": "C2/c", "property": "relaxed structure and formation energy", "method": {"name": "r²SCAN+U (U = 2.5 eV on Fe)", "program": "dft", "known_error": "On oxides and halides with a U in our tests, it missed measured formation enthalpies by 0.03 eV per atom and volumes by 1% on average. Its competing phases and elements may have used any of our builds. Put on one zero, their energies agreed within 0.13 meV per atom in nine of ten, but about one magnetic run in fifty ended in another state."}, "notes": ["A learned potential took the relaxation's first steps, and DFT finished it. No distortion of lower symmetry was looked for, except any that an order of spins or orbitals brings, so the crystal may be unstable against one.", "The hull is built from a list of measured and predicted phases of these elements, in the same method. Most of those were relaxed by a learned potential and then loosely by DFT, which in a few left the potential's cell as it was.", "The energies of the metals with a U, and of O₂, F₂ and Cl₂, each have a shift that is fitted to measured formation enthalpies.", "In our tests on fluorides of Cr and Co, the method favoured the metal's higher valence by about 0.2 eV per metal atom, which bears on the energy above the hull.", "A label such as F1 counts that element's sites, in the structure's order.", "The crystal's structure is within 0.1 Å of space group P-31c.", "The formation energy is relative to bcc K, Fe's fitted energy, fcc Al and F₂'s fitted energy.", "Our list of phases has no other structure of this formula, so none was compared.", "In our tests on five chlorides and bromides, the gap in r²SCAN with a U was up to 1.5 eV too narrow. We have tested no fluoride, whose gap may be several eV too narrow.", "r²SCAN+U can choose the wrong magnetic order, or give one to a crystal that really has none.", "With a U, an order of the d orbitals can distort a crystal far more than it really does."], "caution": "Some of these results are doubtful; see the notes after them.", "values": {"formation_energy_eV_per_atom": -3.275, "energy_above_hull_meV_per_atom": 16, "band_gap_eV": 3.49, "gap_is_direct": false, "least_direct_gap_eV": 3.51, "density_g_per_cm3": 2.93, "volume_Å3_per_atom": 14.85, "magnetic_order": "ferromagnetic", "kind_of_order_is_decided_in_this_method": false, "net_moment_μB_per_formula_unit": 4.0, "dimensions_of_bonding": 3, "is_polar": false, "nearest_neighbours_Å": {"Al–F": 1.81, "Fe–F": 2.07, "K–F": 2.65}, "neighbours": {"K": "6 F (4 at 2.65 and 2 at 2.66 Å) [KF₆ octahedron, angles 80 to 100°]", "Fe": "6 F (4 at 2.07 and 2 at 2.10 Å) [FeF₆ octahedron, angles 71 to 99°]", "Al": "6 F (2 at 1.81 and 4 at 1.82 Å) [AlF₆ octahedron, angles 83 to 95°]", "F1": "1 Al at 1.82 Å, 1 Fe at 2.07 Å (Al–F–Fe 103°) and 1 K at 2.66 Å", "F2": "1 Al at 1.81 Å, 1 Fe at 2.10 Å (Al–F–Fe 102°) and 1 K at 2.65 Å", "F3": "1 Al at 1.82 Å, 1 Fe at 2.07 Å (Al–F–Fe 102°) and 1 K at 2.65 Å"}, "shortest_distances_of_other_pairs_Å": {"Fe–Al": 3.03}, "lowest_mixture_of_other_formulas": [{"formula": "KAlF4", "space_group": "P2_1/m", "share_of_atoms": 0.667, "formation_energy_eV_per_atom": -3.667, "structure_is_from": "the Materials Project"}, {"formula": "FeF2", "space_group": "P4_2/mnm", "share_of_atoms": 0.333, "formation_energy_eV_per_atom": -2.537, "structure_is_from": "the Materials Project"}], "energy_above_that_mixture_meV_per_atom": 16}, "structure": {"cell": {"a": 5.246, "b": 9.124, "c": 11.172, "beta": 90.02}, "sites": [["K", "4a", 0, 0, 0], ["Fe", "4e", 0, 0.3337, 0.25], ["Al", "4e", 0, 0.6668, 0.25], ["F", "8f", 0.1223, 0.4821, 0.6583], ["F", "8f", 0.1563, 0.1989, 0.6568], ["F", "8f", 0.212, 0.1774, 0.1598]], "relaxed_in": "r²SCAN+U (U = 2.5 eV on Fe)", "before_relaxation": {"source": "a calculated one from the Alexandria database", "space_group": "P-31c", "cell": {"a": 5.34, "c": 11.24}, "sites": [["K", "2b", 0, 0, 0], ["Fe", "2c", "1/3", "2/3", 0.25], ["Al", "2d", "2/3", "1/3", 0.25], ["F", "12i", 0.0373, 0.3964, 0.6577]]}}, "notes_on_the_results": {"notes": ["The lowest orders that were compared lie within 1 meV per magnetic atom of each other, so in this method the crystal would order only below about 10 K, if at all, unless other pairs of spins couple more strongly.", "The crystal's relaxation began in space group P-31c with 18 atoms in the primitive cell, and didn't keep that symmetry.", "Through its 6 F, Fe shares edges with 3 Al. Through its 6 F, Al shares edges with 3 Fe. That count leaves out K.", "The magnetic order is undecided, since the lowest states are too close to rank with confidence.", "Occupations of the d shells' natural orbitals, out of 1 for each spin, with U = 2.5 eV on Fe: Fe, majority 1.00 × 5 and minority 0.99, 0.08, 0.07, 0.03 × 2.", "The electrons with a U may settle in several states, and this is the lowest that a search found in this cell. The orbitals with a U have less symmetry than the starting structure, and the atoms were free to follow.", "The band gap is indirect, from the zone-boundary point k = (0.5, 0.5, 0) to Γ. Both edges of the gap belong to the minority spin. The least direct gap within one spin lies at a point near k = (0.57, 0, 0.33). Here k is in the reciprocal axes of the conventional cell."]}, "run_times": {"relaxation_and_ground_state": ["The learned potential PET-OMat, first guess at the structure, which DFT may not use (18 atoms): 8 s on 4 vCPUs (AMD EPYC).", "r²SCAN+U single point, 16 runs: from 5 s (18 atoms, 24 k-points, light settings) to 31 s (18 atoms, 48 k-points, spin-polarised) on 4 vCPUs, summing to 3.9 min.", "r²SCAN+U single point, 6 runs (36 atoms, spin-polarised, light settings): from 7 s (18 k-points) to 17 s (15 k-points) on 16 vCPUs, summing to 61 s.", "r²SCAN+U search for the lowest filling of the orbitals, 3 runs (18 atoms, 12 k-points, spin-polarised, light settings): 24 to 85 s each on 4 vCPUs, summing to 2.5 min.", "r²SCAN+U relaxation, 5 runs (18 atoms, spin-polarised): from 11 s to 48 s (both of those: 147 k-points, 2 steps) on 16 vCPUs, summing to 2.0 min.", "r²SCAN+U single point with band energies, 2 runs (18 atoms, 147 k-points, spin-polarised): 25 s (bands at 40 k-points) and 29 s (bands at 99 k-points) on 16 vCPUs (Intel Xeon).", "Together these used 90 vCPU-minutes."]}}